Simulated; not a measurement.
{"formula": "Fr2KMoCl6", "space_group": "Fm-3m", "property": "band gap", "method": {"name": "HSE06, without phonons or spin–orbit coupling", "program": "dft", "known_error": "In our one test on a magnet of a 4d or 5d metal HSE06's gap was about 2 eV wider than the measured one, and in 44 magnetic insulators of 3d metals it missed by 0.7 eV on average."}, "notes": ["Whether the gap is direct is judged in the zone of the magnetic cell, which is twice as large as the crystal's primitive cell and folds its bands.", "Excitations within a partly filled d shell can absorb light far below this gap.", "Spin–orbit coupling, which is left out, may change this gap.", "An atomic sphere holds only a third to three quarters of a 4d or 5d ion's spin.", "The remaining notes are on the crystal's structure and ground state.", "Nearly all the compounds of Fr from which the hull is built are copies of like elements' compounds, so a missing competing phase is likelier than usual.", "r²SCAN+U+rVV10 can choose the wrong magnetic order, or give one to a crystal that really has none."], "caution": "The crystal's structure or ground state is in some doubt; see the notes after the results.", "structure": {"cell": {"a": 10.8}, "sites": [["Fr", "8c", 0.25, 0.25, 0.25], ["K", "4a", 0, 0, 0], ["Mo", "4b", 0.5, 0.5, 0.5], ["Cl", "24e", 0.2717, 0, 0]], "relaxed_in": "r²SCAN+U+rVV10 (U = 2.7 eV on Mo)", "starting_structure": "a guess, made by putting other elements into another crystal's structure, with its cell estimated from like compounds, by learned potentials and a fit to DFT's volumes"}, "values": {"band_gap_eV": 3.66, "gap_type": "indirect", "least_direct_gap_eV": 3.75, "band_gap_with_spin_orbit_eV": null, "sizes_of_the_largest_moments_within_atomic_spheres_μB": {"Mo": 2.1}}, "ground_state": {"method": "r²SCAN+U+rVV10", "program": "dft", "energy_above_hull_meV_per_atom": 0, "band_gap_eV": 3.81, "band_gap_with_spin_orbit_eV": 3.81, "magnetic_order": "antiferromagnetic"}, "notes_on_the_results": {"notes": ["HSE06 with spin–orbit coupling isn't set up here for magnets. The change that the coupling makes in r²SCAN+U+rVV10 would leave a gap of 3.66 eV, but what it does to this partly filled shell there needn't hold in HSE06.", "The remaining notes are on the crystal's structure and ground state.", "The spins lie 7.6 Å or more apart and hardly couple, so they would be paramagnetic at all but the lowest temperatures.", "The gap in r²SCAN+U+rVV10 may be too narrow, but a U on Mo or W can also open a gap in a crystal that is really a metal."]}, "run_times": {"this_property": ["HSE06 single point with band energies (20 atoms, 8 k-points, bands at 2 k-points, spin-polarised): 30 s on 32 vCPUs (Intel Xeon).", "PBEsol+U single point (20 atoms, 4 k-points, spin-polarised): 20 s on 4 vCPUs (Intel Xeon).", "HSE06 single point (20 atoms, 8 k-points, spin-polarised): 16 s on 32 vCPUs (Intel Xeon).", "Together these used 26 vCPU-minutes."]}}